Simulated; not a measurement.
{"formula": "AgVS2", "space_group": "P-6m2", "property": "magnetocrystalline anisotropy and orbital moments", "method": {"name": "r²SCAN with spin–orbit coupling, by second variation with a local stand-in for r²SCAN's exchange–correlation kernel in the spins' response", "program": "dft", "known_error": "Our tests hardly cover such a crystal, and so don't give its error."}, "notes": ["Orbital moments are means over a site's atoms, within atomic spheres, in second variation, and positive where parallel to the atom's spin.", "The finest k-mesh has 1,080 points, with 86 empty bands and a smearing of 0.05 eV.", "The anisotropy is for 0 K, and includes the dipolar energy. We haven't tested the orbital moments against measurements.", "The remaining notes are on the crystal's structure and ground state.", "A non-collinear magnetic order, of which none was calculated, may be lower.", "r²SCAN can choose the wrong magnetic order, or give one to a crystal that really has none."], "caution": "Some of these results are doubtful; see the notes after them.", "structure": {"cell": {"a": 3.246, "c": 7.658}, "sites": [["Ag", "1a", 0, 0, 0], ["V", "1d", "1/3", "2/3", 0.5], ["S", "2g", 0, 0, 0.3129]], "relaxed_in": "r²SCAN", "starting_structure": "a calculated one from the Alexandria database"}, "values": {"anisotropy_constant_MJ_per_m3": 0.008, "anisotropy_energy_meV_per_magnetic_atom": 0.0035, "easy_axis": "a", "hard_axis": "c", "direction_is_clear_of_the_known_error": false, "orbital_moments_μB": {"spins along a": {"V": -0.011}, "spins along [120]": {"V": -0.007}}}, "ground_state": {"method": "r²SCAN", "program": "dft", "energy_above_hull_meV_per_atom": 6, "magnetic_order": "antiferromagnetic"}, "notes_on_the_results": {"notes": ["In the calculated order, spins are opposed in 2/3 of the V–V pairs at 3.25 Å. The real crystal's pattern can be another.", "These values may be far off, even in sign, since it is an insulator whose V has 0 of one spin's d orbitals, and none of the other's, over 80% full.", "Spin–orbit coupling is added to the collinear state by second variation. In r²SCAN the spin moments within atomic spheres are V ±0.86, S ±0.03 μB. Without spin–orbit coupling, and on a rough k-mesh, the gap is about 0.3 eV.", "The easiest direction comes out as a. Spins along [120] cost 0.0035 meV per magnetic atom more, and along c, the hardest, 0.0065. The barrier between the first two is K = 0.0080 MJ/m³, to within about 0.0008 from the k-points and their smearing. K is less than semilocal functionals usually miss by in an insulator, so which direction is easier isn't settled. The order has less symmetry than the crystal, and this is for the domain whose spins are reversed by the shortest step along [110] and kept by that along a.", "In meV per magnetic atom, the energy along [120] less that along a is made of −0.0028 from spin–orbit coupling in second variation and +0.0063 from the dipolar fields of every atom's moment, an anion's too (without a sample's shape). Half the change in each element's spin–orbit energy is Ag +0.0002, V −0.0027, S −0.0003. That splits what two elements cause together equally between them, and would add up to the first part if second order were exact.", "The DFT code's own check of how the spins respond is poor here, so second variation may be far off a self-consistent result.", "The remaining notes are on the crystal's structure and ground state.", "In its magnetic order, a distortion strains the crystal by up to 0.4% and shifts atoms by up to 0.02 Å, which is averaged out in the structure that is given.", "Calculated moments can open a gap as narrow as this crystal's in one that is really a metal, as r²SCAN's do in TaSe₂, though a real gap may also be wider."]}, "run_times": {"this_property": ["r²SCAN single point with force-theorem magnetic anisotropy (8 atoms, 135 k-points, spin-polarised): 82 s on 4 vCPUs (AMD EPYC).", "r²SCAN single point with force-theorem magnetic anisotropy (8 atoms, 135 k-points, 1,080-point k-mesh for the non-self-consistent bands, spin-polarised): 80 s on 16 vCPUs (AMD EPYC).", "pymatgen, Ewald sums of magnetic dipoles: 1 s on 4 vCPUs (AMD EPYC).", "Together these used 27 vCPU-minutes."]}}